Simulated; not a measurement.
{"formula": "LiZnN", "space_group": "F-43m", "property": "relaxed structure and ground state", "method": {"name": "optB86b-vdW", "program": "VASP 6.6.1", "in_general": "The crystal is relaxed with density functional theory in VASP, a plane-wave PAW code, using optB86b-vdW, a nonlocal van der Waals functional, with spin. DFT starts from a learned potential's guess (PET-MAD or PET-OMat) where that lies near the starting structure, and from the starting structure too where the guess goes far. A few collinear magnetic orders are tried wherever a moment survives, and the relaxation keeps the starting symmetry unless such an order lowers it. All this is at 0 K, for perfectly ordered crystals, without zero-point energy, spin–orbit coupling or a Hubbard U. VASP gives the energies, forces and stresses, and our own optimiser moves the atoms and the cell, with the stress corrected for the finite cutoff."}, "structure": {"cell": {"a": 4.887}, "sites": [["Li", "4a", 0, 0, 0], ["Zn", "4b", 0.5, 0.5, 0.5], ["N", "4c", 0.25, 0.25, 0.25]], "relaxed_in": "optB86b-vdW", "starting_structure": "a measured one from the Crystallography Open Database", "before_relaxation": {"space_group": "F-43m", "cell": {"a": 4.877}, "sites": [["Li", "4a", 0, 0, 0], ["Zn", "4b", 0.5, 0.5, 0.5], ["N", "4c", 0.25, 0.25, 0.25]]}}, "values": {"volume_Å3_per_atom": 9.73, "density_g_per_cm3": 4.91, "formation_energy_eV_per_atom": -0.382, "band_gap_eV": 0.65, "least_direct_gap_eV": 0.65, "magnetic_order": "none"}, "measured": ["Measured at an unlisted temperature: a = 4.877 Å (Juza and Hund, Naturwissenschaften 33, 121, 1946; COD 1528616). Cells that old were often given in kX units, and so may be 0.2% too short. The relaxed volume is 0.6% larger."], "notes_on_the_results": {"notes": ["Relaxed LiZnN: space group F-43m, 3 atoms in the primitive cell, 9.73 Å³ per atom, 4.91 g/cm³", "Neighbours: Li has 4 N at 2.12 Å and 6 Zn at 2.44 Å [LiN₄ tetrahedron]. Zn has 4 N at 2.12 Å and 6 Li at 2.44 Å [ZnN₄ tetrahedron]. N has 4 Zn at 2.12 Å and 4 Li at 2.12 Å [NZn₄Li₄ cube]. The shortest Li–Li distance is 3.46 Å and Zn–Zn 3.46 Å.", "Formation energy: −0.382 eV per atom, from bcc Li (space group Im-3m), hcp Zn (space group P6_3/mmc) and N₂ molecules.", "Magnetism: no moments survive from a start with parallel spins.", "Band gap (optB86b-vdW): 0.65 eV, direct, at Γ."]}, "run_times": {"this_calculation": ["VASP, optB86b-vdW single point, 3 runs (3 atoms): from 6 s (9×9×9 k-mesh) to 12 s (864 k-points) on 16 vCPUs, summing to 28 s.", "The learned potential PET-OMat, finite-difference Hessian to precondition DFT's relaxation (3 atoms): 9 s on 4 vCPUs (Intel Xeon).", "VASP, optB86b-vdW relaxation (3 atoms, 7×7×7 k-mesh, 3 steps): 9 s on 16 vCPUs (AMD EPYC).", "VASP, optB86b-vdW single point with band energies (3 atoms, 9×9×9 k-mesh, bands at 147 k-points): 19 s on 16 vCPUs (Intel Xeon).", "Together these used 16 vCPU-minutes."]}}